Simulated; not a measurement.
{"material": "amorphous BaTiO₃ on 4H-SiC", "family": "amorphous insulators on GaN and silicon carbide", "design": {"channel": "4H-SiC", "host": "Ba", "guest": "Ti", "share": 0.5, "nitrogen": 0}, "what": "one periodic stack of amorphous BaTiO₃ and 4H-SiC(0001), with two interfaces", "formula": "Ba18Ti18C120H24O66Si120", "method": "Quenched from the melt with the learned potential PET-MAD, and partly relaxed in r²SCAN with the channel's inner planes held. The barriers use this stack's line-up, HSE06 edges for the channel, and dielectric-dependent PBE0 edges for the vibrating glass. The channel is two mirrored halves, whose backs are capped with hydrogen and face each other across a gap.", "check_against_measurements": {"summary": "Barriers for holes were compared with 18 photoemission values from three groups, mostly of simple oxides on GaN. A change of insulator within one group's values was 0.63 eV off, against 1.03 eV for predicting no change, but among the metal oxides alone it was hardly better than predicting no change. Barriers for electrons failed the same check (1.6 eV off, no better than no change), and oxynitrides, the interface's own dipole and the other properties are unchecked.", "properties": {"barrier for holes": {"bar": "missed, with an error in a change of 0.63 eV, where 0.5 was allowed and predicting no change gives 1.03", "least_change_taken_as_resolved": "0.65 eV"}}, "failed": {"barrier for electrons": "an error in a change of 1.63 eV, against a bar of 0.50 and 1.60 for predicting no change"}}, "known_limit": "Against 12 measured cases on GaN and SiC, ten of this method's conduction edges were within about 0.8 eV, as often high as low. MgO's was about 3 eV too low, and that of an oxide of Al and Ti 1.5 eV too high. So a change in the barrier for electrons between insulators was no better than predicting none.", "caveats": ["By our own rule, a cell is partly crystallised if its cations' strongest Bragg peak is over half a perfect crystal's. Glassy ones have 0.15 to 0.4 of it, and some lie between.", "The hybrid's gaps of these glasses can miss those of real films by about 2 eV either way. Silica's is 9.9 eV against a measured 8.9 (Afanas'ev and Stesmans, 2000), and MgO's barriers on GaN are 2.3 eV for holes and 0.1 for electrons, against a measured 1.2 and 2.8 (Supardan and colleagues, 2019)."], "quench_ps": 13.8, "partly_crystallised": false, "strongest_bragg_peak_of_the_cations": 0.244, "barriers_ev": {"electrons": 0.63, "holes": 2.123}, "r2scan_gap_at_one_k_point_ev": 1.934, "largest_force_left_ev_angstrom": 0.139, "structure_from_learned_potential": {"lattice_angstrom": [[9.228, 5.328, 0.0], [-9.228, 5.328, 0.0], [0.0, 0.0, 46.975]], "sites_fractional": [["Si", 0.0043, 0.5042, 0.5826], ["Si", 0.1623, 0.8321, 0.5833], ["Si", 0.9994, 0.0, 0.5826], ["Si", 0.1669, 0.3331, 0.5838], ["Si", 0.3369, 0.67, 0.5849], ["Si", 0.3292, 0.1624, 0.582], ["Si", 0.4932, 0.4967, 0.5852], ["Si", 0.6696, 0.8414, 0.5854], ["Si", 0.4992, 0.0001, 0.5822], ["Si", 0.6615, 0.3318, 0.5816], ["Si", 0.8328, 0.6681, 0.5844], ["Si", 0.834, 0.17, 0.5821], ["C", 0.1684, 0.6689, 0.5703], ["C", 0.3305, 0.9975, 0.5696], ["C", 0.1655, 0.1662, 0.5698], ["C", 0.3318, 0.5004, 0.5704], ["C", 0.5018, 0.8355, 0.5702], ["C", 0.4965, 0.3323, 0.57], ["C", 0.6639, 0.6665, 0.5723], ["C", 0.8357, 0.0044, 0.57], ["C", 0.6664, 0.1679, 0.5692], ["C", 0.8321, 0.4996, 0.5708], ["C", 0.9971, 0.8328, 0.5694], ["C", 0.0017, 0.3359, 0.57], ["Si", 0.1673, 0.6671, 0.53], ["Si", 0.3324, 0.999, 0.5295], ["Si", 0.1664, 0.1665, 0.5296], ["Si", 0.3333, 0.5004, 0.5303], ["Si", 0.5003, 0.8333, 0.5301], ["Si", 0.4993, 0.3335, 0.5296], ["Si", 0.6657, 0.6667, 0.5309], ["Si", 0.8335, 0.0005, 0.5298], ["Si", 0.6666, 0.1667, 0.5292], ["Si", 0.8331, 0.5002, 0.5299], ["Si", 0.9992, 0.8331, 0.5296], ["Si", 0.0008, 0.334, 0.5297], ["C", 0.1667, 0.5, 0.5165], ["C", 0.3333, 0.8333, 0.5165], ["C", 0.1667, 1.0, 0.5165], ["C", 0.3333, 0.3333, 0.5165], ["C", 0.5, 0.6667, 0.5165], ["C", 0.5, 0.1667, 0.5165], ["C", 0.6667, 0.5, 0.5165], ["C", 0.8333, 0.8333, 0.5165], ["C", 0.6667, 1.0, 0.5165], ["C", 0.8333, 0.3333, 0.5165], ["C", 0.0, 0.6667, 0.5165], ["C", 0.0, 0.1667, 0.5165], ["Si", 0.1667, 0.5, 0.4762], ["Si", 0.3333, 0.8333, 0.4762], ["Si", 0.1667, 1.0, 0.4762], ["Si", 0.3333, 0.3333, 0.4762], ["Si", 0.5, 0.6667, 0.4762], ["Si", 0.5, 0.1667, 0.4762], ["Si", 0.6667, 0.5, 0.4762], ["Si", 0.8333, 0.8333, 0.4762], ["Si", 0.6667, 1.0, 0.4762], ["Si", 0.8333, 0.3333, 0.4762], ["Si", 0.0, 0.6667, 0.4762], ["Si", 0.0, 0.1667, 0.4762], ["C", 0.1667, 0.6667, 0.4628], ["C", 0.3333, 0.0, 0.4628], ["C", 0.1667, 0.1667, 0.4628], ["C", 0.3333, 0.5, 0.4628], ["C", 0.5, 0.8333, 0.4628], ["C", 0.5, 0.3333, 0.4628], ["C", 0.6667, 0.6667, 0.4628], ["C", 0.8333, 0.0, 0.4628], ["C", 0.6667, 0.1667, 0.4628], ["C", 0.8333, 0.5, 0.4628], ["C", 0.0, 0.8333, 0.4628], ["C", 0.0, 0.3333, 0.4628], ["Si", 0.1667, 0.6667, 0.4226], ["Si", 0.3333, 0.0, 0.4226], ["Si", 0.1667, 0.1667, 0.4226], ["Si", 0.3333, 0.5, 0.4226], ["Si", 0.5, 0.8333, 0.4226], ["Si", 0.5, 0.3333, 0.4226], ["Si", 0.6667, 0.6667, 0.4226], ["Si", 0.8333, 0.0, 0.4226], ["Si", 0.6667, 0.1667, 0.4226], ["Si", 0.8333, 0.5, 0.4226], ["Si", 0.0, 0.8333, 0.4226], ["Si", 0.0, 0.3333, 0.4226], ["C", 1.0, 0.5, 0.4093], ["C", 0.1667, 0.8333, 0.4093], ["C", 0.0, 0.0, 0.4093], ["C", 0.1667, 0.3333, 0.4093], ["C", 0.3333, 0.6667, 0.4093], ["C", 0.3333, 0.1667, 0.4093], ["C", 0.5, 0.5, 0.4093], ["C", 0.6667, 0.8333, 0.4093], ["C", 0.5, 1.0, 0.4093], ["C", 0.6667, 0.3333, 0.4093], ["C", 0.8333, 0.6667, 0.4093], ["C", 0.8333, 0.1667, 0.4093], ["Si", 1.0, 0.5, 0.369], ["Si", 0.1667, 0.8333, 0.369], ["Si", 0.0, 0.0, 0.369], ["Si", 0.1667, 0.3333, 0.369], ["Si", 0.3333, 0.6667, 0.369], ["Si", 0.3333, 0.1667, 0.369], ["Si", 0.5, 0.5, 0.369], ["Si", 0.6667, 0.8333, 0.369], ["Si", 0.5, 1.0, 0.369], ["Si", 0.6667, 0.3333, 0.369], ["Si", 0.8333, 0.6667, 0.369], ["Si", 0.8333, 0.1667, 0.369], ["C", 0.1667, 0.6667, 0.3556], ["C", 0.3333, 0.0, 0.3556], ["C", 0.1667, 0.1667, 0.3556], ["C", 0.3333, 0.5, 0.3556], ["C", 0.5, 0.8333, 0.3556], ["C", 0.5, 0.3333, 0.3556], ["C", 0.6667, 0.6667, 0.3556], ["C", 0.8333, 0.0, 0.3556], ["C", 0.6667, 0.1667, 0.3556], ["C", 0.8333, 0.5, 0.3556], ["C", 0.0, 0.8333, 0.3556], ["C", 0.0, 0.3333, 0.3556], ["H", 0.1667, 0.6667, 0.3328], ["H", 0.3333, 0.0, 0.3328], ["H", 0.1667, 0.1667, 0.3328], ["H", 0.3333, 0.5, 0.3328], ["H", 0.5, 0.8333, 0.3328], ["H", 0.5, 0.3333, 0.3328], ["H", 0.6667, 0.6667, 0.3328], ["H", 0.8333, 0.0, 0.3328], ["H", 0.6667, 0.1667, 0.3328], ["H", 0.8333, 0.5, 0.3328], ["H", 0.0, 0.8333, 0.3328], ["H", 0.0, 0.3333, 0.3328], ["Si", 0.0052, 0.5052, 0.9975], ["Si", 0.1669, 0.8355, 0.0001], ["Si", 0.9997, 0.0013, 0.0004], ["Si", 0.1653, 0.333, 0.0007], ["Si", 0.3331, 0.6705, 0.9993], ["Si", 0.336, 0.1658, 0.0008], ["Si", 0.501, 0.4998, 0.0014], ["Si", 0.6668, 0.8356, 0.001], ["Si", 0.5014, 0.0012, 0.0003], ["Si", 0.6649, 0.3343, 0.9982], ["Si", 0.8322, 0.6693, 0.9993], ["Si", 0.8313, 0.1697, 0.0002], ["C", 0.1669, 0.6693, 0.0131], ["C", 0.3342, 0.9993, 0.0139], ["C", 0.1677, 0.1669, 0.0134], ["C", 0.3325, 0.5013, 0.0126], ["C", 0.5005, 0.8347, 0.0136], ["C", 0.4996, 0.3335, 0.0139], ["C", 0.6667, 0.6685, 0.0139], ["C", 0.8338, 0.0028, 0.0134], ["C", 0.666, 0.1681, 0.0131], ["C", 0.8355, 0.5024, 0.0116], ["C", 0.9999, 0.835, 0.0128], ["C", 0.9998, 0.3361, 0.0129], ["Si", 0.1663, 0.6669, 0.0533], ["Si", 0.3336, 0.9997, 0.0538], ["Si", 0.1669, 0.1667, 0.0537], ["Si", 0.333, 0.5003, 0.0534], ["Si", 0.4999, 0.8336, 0.0537], ["Si", 0.5002, 0.3333, 0.0537], ["Si", 0.6668, 0.6669, 0.0539], ["Si", 0.8334, 0.0006, 0.0537], ["Si", 0.6666, 0.1671, 0.0534], ["Si", 0.834, 0.5004, 0.0526], ["Si", 0.9999, 0.8334, 0.0535], ["Si", 0.9997, 0.3343, 0.0533], ["C", 0.1667, 0.5, 0.0669], ["C", 0.3333, 0.8333, 0.0669], ["C", 0.1667, 1.0, 0.0669], ["C", 0.3333, 0.3333, 0.0669], ["C", 0.5, 0.6667, 0.0669], ["C", 0.5, 0.1667, 0.0669], ["C", 0.6667, 0.5, 0.0669], ["C", 0.8333, 0.8333, 0.0669], ["C", 0.6667, 1.0, 0.0669], ["C", 0.8333, 0.3333, 0.0669], ["C", 0.0, 0.6667, 0.0669], ["C", 0.0, 0.1667, 0.0669], ["Si", 0.1667, 0.5, 0.1072], ["Si", 0.3333, 0.8333, 0.1072], ["Si", 0.1667, 1.0, 0.1072], ["Si", 0.3333, 0.3333, 0.1072], ["Si", 0.5, 0.6667, 0.1072], ["Si", 0.5, 0.1667, 0.1072], ["Si", 0.6667, 0.5, 0.1072], ["Si", 0.8333, 0.8333, 0.1072], ["Si", 0.6667, 1.0, 0.1072], ["Si", 0.8333, 0.3333, 0.1072], ["Si", 0.0, 0.6667, 0.1072], ["Si", 0.0, 0.1667, 0.1072], ["C", 0.1667, 0.6667, 0.1206], ["C", 0.3333, 0.0, 0.1206], ["C", 0.1667, 0.1667, 0.1206], ["C", 0.3333, 0.5, 0.1206], ["C", 0.5, 0.8333, 0.1206], ["C", 0.5, 0.3333, 0.1206], ["C", 0.6667, 0.6667, 0.1206], ["C", 0.8333, 0.0, 0.1206], ["C", 0.6667, 0.1667, 0.1206], ["C", 0.8333, 0.5, 0.1206], ["C", 0.0, 0.8333, 0.1206], ["C", 0.0, 0.3333, 0.1206], ["Si", 0.1667, 0.6667, 0.1608], ["Si", 0.3333, 0.0, 0.1608], ["Si", 0.1667, 0.1667, 0.1608], ["Si", 0.3333, 0.5, 0.1608], ["Si", 0.5, 0.8333, 0.1608], ["Si", 0.5, 0.3333, 0.1608], ["Si", 0.6667, 0.6667, 0.1608], ["Si", 0.8333, 0.0, 0.1608], ["Si", 0.6667, 0.1667, 0.1608], ["Si", 0.8333, 0.5, 0.1608], ["Si", 0.0, 0.8333, 0.1608], ["Si", 0.0, 0.3333, 0.1608], ["C", 1.0, 0.5, 0.1741], ["C", 0.1667, 0.8333, 0.1741], ["C", 0.0, 0.0, 0.1741], ["C", 0.1667, 0.3333, 0.1741], ["C", 0.3333, 0.6667, 0.1741], ["C", 0.3333, 0.1667, 0.1741], ["C", 0.5, 0.5, 0.1741], ["C", 0.6667, 0.8333, 0.1741], ["C", 0.5, 1.0, 0.1741], ["C", 0.6667, 0.3333, 0.1741], ["C", 0.8333, 0.6667, 0.1741], ["C", 0.8333, 0.1667, 0.1741], ["Si", 1.0, 0.5, 0.2144], ["Si", 0.1667, 0.8333, 0.2144], ["Si", 0.0, 0.0, 0.2144], ["Si", 0.1667, 0.3333, 0.2144], ["Si", 0.3333, 0.6667, 0.2144], ["Si", 0.3333, 0.1667, 0.2144], ["Si", 0.5, 0.5, 0.2144], ["Si", 0.6667, 0.8333, 0.2144], ["Si", 0.5, 1.0, 0.2144], ["Si", 0.6667, 0.3333, 0.2144], ["Si", 0.8333, 0.6667, 0.2144], ["Si", 0.8333, 0.1667, 0.2144], ["C", 0.1667, 0.6667, 0.2278], ["C", 0.3333, 0.0, 0.2278], ["C", 0.1667, 0.1667, 0.2278], ["C", 0.3333, 0.5, 0.2278], ["C", 0.5, 0.8333, 0.2278], ["C", 0.5, 0.3333, 0.2278], ["C", 0.6667, 0.6667, 0.2278], ["C", 0.8333, 0.0, 0.2278], ["C", 0.6667, 0.1667, 0.2278], ["C", 0.8333, 0.5, 0.2278], ["C", 0.0, 0.8333, 0.2278], ["C", 0.0, 0.3333, 0.2278], ["H", 0.1667, 0.6667, 0.2506], ["H", 0.3333, 0.0, 0.2506], ["H", 0.1667, 0.1667, 0.2506], ["H", 0.3333, 0.5, 0.2506], ["H", 0.5, 0.8333, 0.2506], ["H", 0.5, 0.3333, 0.2506], ["H", 0.6667, 0.6667, 0.2506], ["H", 0.8333, 0.0, 0.2506], ["H", 0.6667, 0.1667, 0.2506], ["H", 0.8333, 0.5, 0.2506], ["H", 0.0, 0.8333, 0.2506], ["H", 0.0, 0.3333, 0.2506], ["Ba", 0.6503, 0.5857, 0.7921], ["O", 0.851, 0.6768, 0.6194], ["O", 0.3501, 0.841, 0.9218], ["Ti", 0.318, 0.7488, 0.7876], ["O", 0.6521, 0.621, 0.7099], ["O", 0.1135, 0.4345, 0.7891], ["Ti", 0.8347, 0.7643, 0.7055], ["Ti", 0.9925, 0.8431, 0.6391], ["O", 0.0689, 0.6714, 0.9089], ["Ba", 0.7172, 0.9395, 0.7703], ["O", 0.2729, 0.0466, 0.9135], ["O", 0.9113, 0.8346, 0.7919], ["O", 0.5118, 0.5023, 0.9663], ["O", 0.7149, 0.2991, 0.8774], ["O", 0.8682, 0.5059, 0.7677], ["O", 0.4734, 0.3765, 0.8791], ["O", 0.668, 0.417, 0.8265], ["O", 0.7135, 0.6303, 0.913], ["O", 0.8689, 0.9155, 0.7265], ["O", 0.4365, 0.1411, 0.8433], ["Ba", 0.9813, 0.8555, 0.9157], ["O", 0.3068, 0.4707, 0.6682], ["O", 0.6546, 0.3213, 0.6184], ["O", 0.3334, 0.6827, 0.9651], ["O", 0.0166, 0.3162, 0.8427], ["Ba", 0.2112, 0.2194, 0.8567], ["Ti", 0.8332, 0.3501, 0.6328], ["Ti", 0.5755, 0.3129, 0.8584], ["O", 0.8258, 0.329, 0.6689], ["Ba", 0.8013, 0.1211, 0.8724], ["O", 0.2955, 0.0973, 0.7185], ["Ti", 0.8996, 0.8901, 0.8276], ["O", 0.4962, 0.9948, 0.9649], ["O", 0.8353, 0.1922, 0.6175], ["Ba", 0.1062, 0.0553, 0.7584], ["O", 0.818, 0.2624, 0.7966], ["Ba", 0.8123, 0.4436, 0.9247], ["O", 0.5067, 0.681, 0.9249], ["Ba", 0.5157, 0.6338, 0.8715], ["O", 0.8482, 0.8217, 0.6675], ["O", 0.9449, 0.1809, 0.7602], ["Ba", 0.9038, 0.0933, 0.6623], ["O", 0.3446, 0.6776, 0.6188], ["Ba", 0.3427, 0.3344, 0.9275], ["O", 0.1441, 0.8292, 0.618], ["Ba", 0.9589, 0.5199, 0.8262], ["Ti", 0.2947, 0.4273, 0.7937], ["O", 0.0102, 0.1487, 0.9115], ["O", 0.8366, 0.1698, 0.9647], ["O", 0.1216, 0.9004, 0.6704], ["O", 0.3301, 0.1565, 0.6174], ["Ba", 0.6632, 0.3826, 0.705], ["Ti", 0.3261, 0.9889, 0.9442], ["Ti", 0.8775, 0.307, 0.7578], ["Ti", 0.6458, 0.6604, 0.9451], ["O", 0.2436, 0.7331, 0.8222], ["O", 0.6419, 0.9606, 0.9113], ["Ba", 0.5558, 0.6969, 0.6568], ["Ti", 0.0134, 0.6092, 0.7433], ["O", 0.8215, 0.6835, 0.9648], ["O", 0.3384, 0.1501, 0.9661], ["O", 0.4028, 0.6385, 0.7784], ["O", 0.7006, 0.2079, 0.7414], ["O", 0.4402, 0.281, 0.6653], ["O", 0.7236, 0.7512, 0.8378], ["O", 0.6641, 0.8349, 0.9656], ["Ti", 0.2653, 0.0884, 0.6817], ["O", 0.9999, 0.5014, 0.6183], ["O", 0.1519, 0.3146, 0.9655], ["O", 0.4148, 0.0374, 0.6694], ["O", 0.6871, 0.8704, 0.6188], ["O", 0.3898, 0.3764, 0.7679], ["O", 0.0021, 0.9923, 0.6182], ["Ti", 0.4746, 0.1524, 0.6384], ["O", 0.4691, 0.9299, 0.7811], ["Ti", 0.1837, 0.6299, 0.9325], ["O", 0.1933, 0.7445, 0.7576], ["Ba", 0.2067, 0.6888, 0.6595], ["O", 0.1696, 0.849, 0.9645], ["O", 0.167, 0.1814, 0.6706], ["Ti", 0.9892, 0.1643, 0.9482], ["O", 0.8652, 0.0429, 0.82], ["O", 0.2108, 0.5113, 0.9125], ["O", 0.1647, 0.3178, 0.6184], ["Ba", 0.2744, 0.8858, 0.8682], ["Ba", 0.4343, 0.9484, 0.7232], ["O", 0.3978, 0.7404, 0.6986], ["Ti", 0.3065, 0.3424, 0.6459], ["O", 0.1542, 0.2201, 0.8037], ["Ba", 0.5395, 0.197, 0.7913], ["O", 0.94, 0.6709, 0.7146], ["O", 0.0284, 0.5178, 0.9628], ["O", 0.3885, 0.4694, 0.8263], ["O", 0.4698, 0.4722, 0.6197], ["O", 0.0403, 0.9266, 0.8545], ["Ba", 0.3128, 0.5072, 0.7233], ["O", 0.0166, 0.4524, 0.7299], ["Ti", 0.5234, 0.8551, 0.9374], ["Ti", 0.9907, 0.245, 0.8075], ["O", 0.6547, 0.3285, 0.9647], ["O", 0.9958, 0.0109, 0.965], ["O", 0.5011, 0.0253, 0.6166]]}, "structure_after_r2scan": {"lattice_angstrom": [[9.228, 5.328, 0.0], [-9.228, 5.328, 0.0], [0.0, 0.0, 46.975]], "sites_fractional": [["Si", 0.0035, 0.5019, 0.583], ["Si", 0.162, 0.8301, 0.5834], ["Si", 0.9991, 0.9973, 0.583], ["Si", 0.1651, 0.3302, 0.5839], ["Si", 0.3372, 0.6676, 0.5849], ["Si", 0.3293, 0.1607, 0.582], ["Si", 0.4912, 0.4931, 0.5853], ["Si", 0.6691, 0.84, 0.586], ["Si", 0.4981, 0.9982, 0.5822], ["Si", 0.6608, 0.33, 0.5814], ["Si", 0.8323, 0.6668, 0.585], ["Si", 0.8328, 0.1687, 0.5817], ["C", 0.1681, 0.6669, 0.5706], ["C", 0.3297, 0.9956, 0.5696], ["C", 0.1649, 0.164, 0.57], ["C", 0.3305, 0.4978, 0.5704], ["C", 0.5017, 0.8341, 0.5703], ["C", 0.4961, 0.3306, 0.5699], ["C", 0.6631, 0.6648, 0.5729], ["C", 0.8354, 0.0025, 0.5703], ["C", 0.6651, 0.1661, 0.5691], ["C", 0.8318, 0.4988, 0.5712], ["C", 0.9966, 0.8307, 0.5696], ["C", 0.0009, 0.3344, 0.5699], ["Si", 0.1672, 0.6667, 0.5301], ["Si", 0.3322, 0.9986, 0.5296], ["Si", 0.1662, 0.1661, 0.5297], ["Si", 0.3329, 0.4998, 0.5303], ["Si", 0.5004, 0.8331, 0.5303], ["Si", 0.4992, 0.3331, 0.5296], ["Si", 0.6655, 0.6663, 0.5312], ["Si", 0.8336, 0.0002, 0.5299], ["Si", 0.6663, 0.1662, 0.5292], ["Si", 0.8331, 0.5001, 0.53], ["Si", 0.9991, 0.8327, 0.5298], ["Si", 0.0009, 0.3339, 0.5297], ["C", 0.1667, 0.5, 0.5165], ["C", 0.3333, 0.8333, 0.5165], ["C", 0.1667, 1.0, 0.5165], ["C", 0.3333, 0.3333, 0.5165], ["C", 0.5, 0.6667, 0.5165], ["C", 0.5, 0.1667, 0.5165], ["C", 0.6667, 0.5, 0.5165], ["C", 0.8333, 0.8333, 0.5165], ["C", 0.6667, 1.0, 0.5165], ["C", 0.8333, 0.3333, 0.5165], ["C", 0.0, 0.6667, 0.5165], ["C", 0.0, 0.1667, 0.5165], ["Si", 0.1667, 0.5, 0.4762], ["Si", 0.3333, 0.8333, 0.4762], ["Si", 0.1667, 1.0, 0.4762], ["Si", 0.3333, 0.3333, 0.4762], ["Si", 0.5, 0.6667, 0.4762], ["Si", 0.5, 0.1667, 0.4762], ["Si", 0.6667, 0.5, 0.4762], ["Si", 0.8333, 0.8333, 0.4762], ["Si", 0.6667, 1.0, 0.4762], ["Si", 0.8333, 0.3333, 0.4762], ["Si", 0.0, 0.6667, 0.4762], ["Si", 0.0, 0.1667, 0.4762], ["C", 0.1667, 0.6667, 0.4628], ["C", 0.3333, 0.0, 0.4628], ["C", 0.1667, 0.1667, 0.4628], ["C", 0.3333, 0.5, 0.4628], ["C", 0.5, 0.8333, 0.4628], ["C", 0.5, 0.3333, 0.4628], ["C", 0.6667, 0.6667, 0.4628], ["C", 0.8333, 0.0, 0.4628], ["C", 0.6667, 0.1667, 0.4628], ["C", 0.8333, 0.5, 0.4628], ["C", 0.0, 0.8333, 0.4628], ["C", 0.0, 0.3333, 0.4628], ["Si", 0.1667, 0.6667, 0.4226], ["Si", 0.3333, 0.0, 0.4226], ["Si", 0.1667, 0.1667, 0.4226], ["Si", 0.3333, 0.5, 0.4226], ["Si", 0.5, 0.8333, 0.4226], ["Si", 0.5, 0.3333, 0.4226], ["Si", 0.6667, 0.6667, 0.4226], ["Si", 0.8333, 0.0, 0.4226], ["Si", 0.6667, 0.1667, 0.4226], ["Si", 0.8333, 0.5, 0.4226], ["Si", 0.0, 0.8333, 0.4226], ["Si", 0.0, 0.3333, 0.4226], ["C", 1.0, 0.5, 0.4093], ["C", 0.1667, 0.8333, 0.4093], ["C", 0.0, 0.0, 0.4093], ["C", 0.1667, 0.3333, 0.4093], ["C", 0.3333, 0.6667, 0.4093], ["C", 0.3333, 0.1667, 0.4093], ["C", 0.5, 0.5, 0.4093], ["C", 0.6667, 0.8333, 0.4093], ["C", 0.5, 1.0, 0.4093], ["C", 0.6667, 0.3333, 0.4093], ["C", 0.8333, 0.6667, 0.4093], ["C", 0.8333, 0.1667, 0.4093], ["Si", 1.0, 0.5, 0.369], ["Si", 0.1667, 0.8333, 0.369], ["Si", 0.0, 0.0, 0.369], ["Si", 0.1667, 0.3333, 0.369], ["Si", 0.3333, 0.6667, 0.369], ["Si", 0.3333, 0.1667, 0.369], ["Si", 0.5, 0.5, 0.369], ["Si", 0.6667, 0.8333, 0.369], ["Si", 0.5, 1.0, 0.369], ["Si", 0.6667, 0.3333, 0.369], ["Si", 0.8333, 0.6667, 0.369], ["Si", 0.8333, 0.1667, 0.369], ["C", 0.1667, 0.6667, 0.3556], ["C", 0.3333, 0.0, 0.3556], ["C", 0.1667, 0.1667, 0.3556], ["C", 0.3333, 0.5, 0.3556], ["C", 0.5, 0.8333, 0.3556], ["C", 0.5, 0.3333, 0.3556], ["C", 0.6667, 0.6667, 0.3556], ["C", 0.8333, 0.0, 0.3556], ["C", 0.6667, 0.1667, 0.3556], ["C", 0.8333, 0.5, 0.3556], ["C", 0.0, 0.8333, 0.3556], ["C", 0.0, 0.3333, 0.3556], ["H", 0.1667, 0.6667, 0.3328], ["H", 0.3333, 0.0, 0.3328], ["H", 0.1667, 0.1667, 0.3328], ["H", 0.3333, 0.5, 0.3328], ["H", 0.5, 0.8333, 0.3328], ["H", 0.5, 0.3333, 0.3328], ["H", 0.6667, 0.6667, 0.3328], ["H", 0.8333, 0.0, 0.3328], ["H", 0.6667, 0.1667, 0.3328], ["H", 0.8333, 0.5, 0.3328], ["H", 0.0, 0.8333, 0.3328], ["H", 0.0, 0.3333, 0.3328], ["Si", 0.0054, 0.5041, 0.9978], ["Si", 0.1681, 0.835, 1.0], ["Si", 0.0003, 0.0005, 0.0009], ["Si", 0.1666, 0.332, 0.0009], ["Si", 0.3343, 0.6692, 0.9992], ["Si", 0.3363, 0.1652, 0.0005], ["Si", 0.5013, 0.4989, 0.001], ["Si", 0.6673, 0.8342, 0.0007], ["Si", 0.5032, 0.0004, 0.0001], ["Si", 0.6659, 0.3336, 0.998], ["Si", 0.8331, 0.6682, 0.9996], ["Si", 0.833, 0.1691, 0.0001], ["C", 0.1681, 0.6689, 0.013], ["C", 0.3356, 0.9991, 0.0136], ["C", 0.1685, 0.166, 0.0135], ["C", 0.3336, 0.5004, 0.0126], ["C", 0.5016, 0.8339, 0.0134], ["C", 0.5003, 0.333, 0.0135], ["C", 0.667, 0.6675, 0.0138], ["C", 0.8338, 0.0014, 0.0133], ["C", 0.6674, 0.1678, 0.0129], ["C", 0.8359, 0.5014, 0.0117], ["C", 0.0009, 0.8342, 0.0129], ["C", 0.001, 0.3354, 0.0129], ["Si", 0.1666, 0.667, 0.0532], ["Si", 0.3339, 0.9996, 0.0537], ["Si", 0.1671, 0.1665, 0.0537], ["Si", 0.3331, 0.5, 0.0533], ["Si", 0.5001, 0.8334, 0.0535], ["Si", 0.5001, 0.3331, 0.0535], ["Si", 0.6666, 0.6666, 0.0537], ["Si", 0.8331, 0.0002, 0.0536], ["Si", 0.6668, 0.1669, 0.0533], ["Si", 0.8339, 0.5001, 0.0526], ["Si", 0.0002, 0.8331, 0.0534], ["Si", 0.9998, 0.334, 0.0533], ["C", 0.1667, 0.5, 0.0669], ["C", 0.3333, 0.8333, 0.0669], ["C", 0.1667, 1.0, 0.0669], ["C", 0.3333, 0.3333, 0.0669], ["C", 0.5, 0.6667, 0.0669], ["C", 0.5, 0.1667, 0.0669], ["C", 0.6667, 0.5, 0.0669], ["C", 0.8333, 0.8333, 0.0669], ["C", 0.6667, 1.0, 0.0669], ["C", 0.8333, 0.3333, 0.0669], ["C", 0.0, 0.6667, 0.0669], ["C", 0.0, 0.1667, 0.0669], ["Si", 0.1667, 0.5, 0.1072], ["Si", 0.3333, 0.8333, 0.1072], ["Si", 0.1667, 1.0, 0.1072], ["Si", 0.3333, 0.3333, 0.1072], ["Si", 0.5, 0.6667, 0.1072], ["Si", 0.5, 0.1667, 0.1072], ["Si", 0.6667, 0.5, 0.1072], ["Si", 0.8333, 0.8333, 0.1072], ["Si", 0.6667, 1.0, 0.1072], ["Si", 0.8333, 0.3333, 0.1072], ["Si", 0.0, 0.6667, 0.1072], ["Si", 0.0, 0.1667, 0.1072], ["C", 0.1667, 0.6667, 0.1206], ["C", 0.3333, 0.0, 0.1206], ["C", 0.1667, 0.1667, 0.1206], ["C", 0.3333, 0.5, 0.1206], ["C", 0.5, 0.8333, 0.1206], ["C", 0.5, 0.3333, 0.1206], ["C", 0.6667, 0.6667, 0.1206], ["C", 0.8333, 0.0, 0.1206], ["C", 0.6667, 0.1667, 0.1206], ["C", 0.8333, 0.5, 0.1206], ["C", 0.0, 0.8333, 0.1206], ["C", 0.0, 0.3333, 0.1206], ["Si", 0.1667, 0.6667, 0.1608], ["Si", 0.3333, 0.0, 0.1608], ["Si", 0.1667, 0.1667, 0.1608], ["Si", 0.3333, 0.5, 0.1608], ["Si", 0.5, 0.8333, 0.1608], ["Si", 0.5, 0.3333, 0.1608], ["Si", 0.6667, 0.6667, 0.1608], ["Si", 0.8333, 0.0, 0.1608], ["Si", 0.6667, 0.1667, 0.1608], ["Si", 0.8333, 0.5, 0.1608], ["Si", 0.0, 0.8333, 0.1608], ["Si", 0.0, 0.3333, 0.1608], ["C", 1.0, 0.5, 0.1741], ["C", 0.1667, 0.8333, 0.1741], ["C", 0.0, 0.0, 0.1741], ["C", 0.1667, 0.3333, 0.1741], ["C", 0.3333, 0.6667, 0.1741], ["C", 0.3333, 0.1667, 0.1741], ["C", 0.5, 0.5, 0.1741], ["C", 0.6667, 0.8333, 0.1741], ["C", 0.5, 1.0, 0.1741], ["C", 0.6667, 0.3333, 0.1741], ["C", 0.8333, 0.6667, 0.1741], ["C", 0.8333, 0.1667, 0.1741], ["Si", 1.0, 0.5, 0.2144], ["Si", 0.1667, 0.8333, 0.2144], ["Si", 0.0, 0.0, 0.2144], ["Si", 0.1667, 0.3333, 0.2144], ["Si", 0.3333, 0.6667, 0.2144], ["Si", 0.3333, 0.1667, 0.2144], ["Si", 0.5, 0.5, 0.2144], ["Si", 0.6667, 0.8333, 0.2144], ["Si", 0.5, 1.0, 0.2144], ["Si", 0.6667, 0.3333, 0.2144], ["Si", 0.8333, 0.6667, 0.2144], ["Si", 0.8333, 0.1667, 0.2144], ["C", 0.1667, 0.6667, 0.2278], ["C", 0.3333, 0.0, 0.2278], ["C", 0.1667, 0.1667, 0.2278], ["C", 0.3333, 0.5, 0.2278], ["C", 0.5, 0.8333, 0.2278], ["C", 0.5, 0.3333, 0.2278], ["C", 0.6667, 0.6667, 0.2278], ["C", 0.8333, 0.0, 0.2278], ["C", 0.6667, 0.1667, 0.2278], ["C", 0.8333, 0.5, 0.2278], ["C", 0.0, 0.8333, 0.2278], ["C", 0.0, 0.3333, 0.2278], ["H", 0.1667, 0.6667, 0.2506], ["H", 0.3333, 0.0, 0.2506], ["H", 0.1667, 0.1667, 0.2506], ["H", 0.3333, 0.5, 0.2506], ["H", 0.5, 0.8333, 0.2506], ["H", 0.5, 0.3333, 0.2506], ["H", 0.6667, 0.6667, 0.2506], ["H", 0.8333, 0.0, 0.2506], ["H", 0.6667, 0.1667, 0.2506], ["H", 0.8333, 0.5, 0.2506], ["H", 0.0, 0.8333, 0.2506], ["H", 0.0, 0.3333, 0.2506], ["Ba", 0.7044, 0.5873, 0.7872], ["O", 0.8501, 0.6767, 0.6203], ["O", 0.3508, 0.8329, 0.922], ["Ti", 0.3231, 0.7184, 0.7878], ["O", 0.6458, 0.5799, 0.7051], ["O", 0.1572, 0.4179, 0.7862], ["Ti", 0.8256, 0.7268, 0.7075], ["Ti", 0.9973, 0.8386, 0.6402], ["O", 0.0715, 0.6635, 0.9092], ["Ba", 0.7102, 0.9255, 0.7763], ["O", 0.2887, 0.0452, 0.9126], ["O", 0.9809, 0.7881, 0.7993], ["O", 0.5108, 0.5018, 0.9657], ["O", 0.7654, 0.3006, 0.8726], ["O", 0.8734, 0.4655, 0.7668], ["O", 0.5117, 0.3619, 0.8799], ["O", 0.6872, 0.4027, 0.8247], ["O", 0.7242, 0.6299, 0.913], ["O", 0.8332, 0.8257, 0.7389], ["O", 0.4654, 0.1251, 0.8431], ["Ba", 0.9943, 0.8522, 0.9185], ["O", 0.3007, 0.4561, 0.6684], ["O", 0.6527, 0.3187, 0.6183], ["O", 0.3372, 0.6791, 0.9649], ["O", 0.0517, 0.2889, 0.8396], ["Ba", 0.2483, 0.2033, 0.8546], ["Ti", 0.8292, 0.3468, 0.6333], ["Ti", 0.6076, 0.2985, 0.8571], ["O", 0.8085, 0.3106, 0.6691], ["Ba", 0.8321, 0.1051, 0.8711], ["O", 0.2963, 0.0855, 0.7192], ["Ti", 0.9371, 0.8668, 0.8284], ["O", 0.5001, 0.9928, 0.9645], ["O", 0.8313, 0.1915, 0.617], ["Ba", 0.0964, 0.0016, 0.7599], ["O", 0.8498, 0.2343, 0.7955], ["Ba", 0.8132, 0.4316, 0.9241], ["O", 0.5159, 0.6809, 0.9224], ["Ba", 0.5532, 0.6188, 0.87], ["O", 0.8608, 0.8216, 0.6716], ["O", 0.9628, 0.153, 0.7566], ["Ba", 0.8928, 0.0808, 0.6593], ["O", 0.3488, 0.6729, 0.6187], ["Ba", 0.3443, 0.3348, 0.9267], ["O", 0.1439, 0.8255, 0.6182], ["Ba", 0.9715, 0.4865, 0.827], ["Ti", 0.3419, 0.4166, 0.792], ["O", 0.019, 0.1426, 0.9118], ["O", 0.8408, 0.1694, 0.9646], ["O", 0.1319, 0.887, 0.671], ["O", 0.331, 0.1543, 0.6175], ["Ba", 0.6347, 0.3376, 0.7068], ["Ti", 0.3346, 0.991, 0.9446], ["Ti", 0.8849, 0.2699, 0.7557], ["Ti", 0.6507, 0.6586, 0.9448], ["O", 0.2532, 0.699, 0.8227], ["O", 0.6433, 0.9654, 0.9097], ["Ba", 0.5623, 0.6784, 0.6559], ["Ti", 0.0147, 0.5714, 0.7419], ["O", 0.8229, 0.6814, 0.965], ["O", 0.3371, 0.1489, 0.9656], ["O", 0.4363, 0.6348, 0.779], ["O", 0.7023, 0.1633, 0.7421], ["O", 0.4342, 0.273, 0.6656], ["O", 0.7457, 0.7483, 0.8334], ["O", 0.6637, 0.8308, 0.965], ["Ti", 0.2661, 0.0772, 0.682], ["O", 0.9975, 0.4979, 0.6189], ["O", 0.1554, 0.3115, 0.9656], ["O", 0.4283, 0.0416, 0.6708], ["O", 0.6889, 0.8688, 0.6195], ["O", 0.4526, 0.3812, 0.7668], ["O", 0.0014, 0.9849, 0.6187], ["Ti", 0.4767, 0.1507, 0.6385], ["O", 0.4581, 0.9077, 0.7819], ["Ti", 0.184, 0.6229, 0.9336], ["O", 0.1975, 0.7001, 0.7561], ["Ba", 0.2117, 0.6772, 0.6589], ["O", 0.1737, 0.8487, 0.9643], ["O", 0.1602, 0.1614, 0.6694], ["Ti", 0.9934, 0.1632, 0.9482], ["O", 0.9258, 0.0226, 0.8132], ["O", 0.2053, 0.4974, 0.9147], ["O", 0.158, 0.3115, 0.6185], ["Ba", 0.2833, 0.8631, 0.8696], ["Ba", 0.4293, 0.9244, 0.7238], ["O", 0.4099, 0.7273, 0.698], ["Ti", 0.2982, 0.3279, 0.6457], ["O", 0.204, 0.209, 0.7995], ["Ba", 0.5435, 0.1871, 0.79], ["O", 0.9377, 0.6392, 0.7147], ["O", 0.0265, 0.5151, 0.9631], ["O", 0.4213, 0.452, 0.8257], ["O", 0.4651, 0.4627, 0.6196], ["O", 0.0581, 0.9159, 0.8593], ["Ba", 0.3252, 0.495, 0.7232], ["O", 0.0196, 0.4176, 0.7278], ["Ti", 0.5267, 0.8515, 0.9358], ["Ti", 0.0351, 0.2318, 0.8035], ["O", 0.6561, 0.3278, 0.9644], ["O", 0.9967, 0.0099, 0.9654], ["O", 0.4987, 0.0213, 0.6168]]}, "definitions": "The barrier for holes is the channel's valence edge less the insulator's, and that for electrons is the insulator's conduction edge less the channel's. By our own rule, the glass's valence edge passes over one filled level for every 20 anions, which in oxides usually puts it 0.2 to 0.7 eV under the highest, and with nitrogen can put it further. Its conduction edge passes over up to as many empty levels that are spread over fewer than ten atoms.", "run_times": ["r²SCAN and HSE06 on the channel's crystal (8 atoms): 8 s on 16 vCPUs (Intel Xeon).", "melt, quench and vibrations of the glass with PET-MAD, 6 runs (100 atoms): 1,839 to 3,179 s each on 4 vCPUs (AMD EPYC).", "r²SCAN relaxation of the glass in the DFT code, 6 runs (100 atoms): 161 to 1,033 s each on 16 vCPUs (AMD EPYC, Intel Xeon).", "levels of the glass in the DFT code, once with HSE06 and twice with dielectric-dependent PBE0, 6 runs (100 atoms): 462 to 707 s each on 16 vCPUs (AMD EPYC, Intel Xeon).", "melt and quench of the insulator on the channel with PET-MAD, 10 runs (270 atoms): 607 to 2,764 s each on 16 vCPUs (AMD EPYC, Intel Xeon).", "r²SCAN relaxation of the stack in the DFT code, 10 runs (366 atoms): 213 to 989 s each on 16 vCPUs (AMD EPYC, Intel Xeon)."]}